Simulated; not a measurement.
{"material": "amorphous B₂O₃ on Ga₂AsP", "family": "amorphous insulators on silicon, germanium and other cubic channels", "design": {"channel": "Ga2AsP", "host": "B", "guest": null, "share": 0.3, "nitrogen": 0}, "what": "band alignment of amorphous B₂O₃ and Ga₂AsP(001), as the mean of 10 stacks", "method": "A stack is periodic, with two abrupt interfaces on Ga₂AsP(001), and has no native oxide, interlayer, hydrogen or fixed charge. Both of the channel's faces end in Ga. The insulator has just enough extra anions to take the electrons of the faces' cut bonds. The channel is an unstrained, ordered cell of eight atoms, and not a random alloy. The insulator was melted and quenched between the faces by the learned potential PET-MAD, with every mass set to 25 u, under restraints that keep the channel whole, its back bonds free of anions, the anions apart and the film unpolarised. Then r²SCAN relaxed it for up to about eight steps at one k-point, with the channel's inner planes held, and lined up the two sides by the potentials at their atoms. The insulator's edges are medians over 6 cells of the glass alone, which PET-MAD quenched and r²SCAN relaxed. They are from PBE0 with 1/ε∞ of exact exchange, in one snapshot of PET-MAD's zero-point and 300 K vibrations. The channel's edges are HSE06's at r²SCAN's lattice, with the valence edge raised as spin–orbit coupling raises r²SCAN's. The code is our DFT code, but for the channel's lattice and spin–orbit shift and the glass's ε∞, which are VASP's. The optical permittivity is from r²SCAN in VASP.", "check_against_measurements": {"summary": "This method failed its check, against internal photoemission from one group on 12 channels and photoemission from seven groups on silicon. Between channels, a change in the insulator's conduction edge over the channel's valence edge was 0.68 eV off (root mean square), where 0.5 was allowed and predicting no change gives 0.70. A change of insulator was 0.69 eV off for electrons, against 0.64, and 0.87 for holes, against 0.92. Without silica, both were about twice as far off as predicting no change. Against internal photoemission, the conduction edges of insulators other than silica lay 0.5 eV too low on silicon, on average, and 0.5 eV too high on germanium. Barriers for holes were 0.7 eV too high on average, and Al₂O₃'s and HfO₂'s on silicon 0.9 to 2.3 eV too high. Nine of the alloy channels weren't compared, SiGe among them. The channel's gap, which the barrier for electrons subtracts, is unchecked, as are the density, the permittivity and the bonds.", "properties": {}}, "caveats": ["The potential feels no long-range field, and it sets where the ions near the interface end up, and so the interface's dipole. Melting eight pairs again in r²SCAN moved their mean barriers by up to 0.7 eV, and the standard errors leave that out.", "A stack has a gap if r²SCAN gives it over 0.3 eV at its one k-point. The others are averaged in, and the mean is unsound if they are the majority.", "By our own rule, a cell is partly crystallised if its cations' strongest Bragg peak is over half a perfect crystal's. Glassy ones have 0.15 to 0.4 of it, and some lie between.", "The hybrid's gaps of these glasses can miss those of real films by about 2 eV either way. Silica's is 9.9 eV against a measured 8.9 (Afanas'ev and Stesmans, 2000)."], "percent_of_stacks_with_a_gap": 100.0, "channel_gap_ev": 1.815, "values": {"electron_barrier_ev": 4.107, "hole_barrier_ev": 4.462, "insulator_gap_ev": 10.384, "density_g_cm3": 1.553, "optical_permittivity": 1.93}, "standard_errors_of_sampling": {"electron_barrier_ev": 0.191, "hole_barrier_ev": 0.228, "insulator_gap_ev": 0.211, "density_g_cm3": 0.052, "optical_permittivity": 0.038}, "standard_deviation_between_stacks_ev": 0.548, "with_the_glass_edges_from": {"r2scan": {"electron_barrier_ev": 3.012, "hole_barrier_ev": 1.774}, "hse06": {"electron_barrier_ev": 3.132, "hole_barrier_ev": 2.679}, "dielectric_dependent_pbe0_at_rest": {"electron_barrier_ev": 4.226, "hole_barrier_ev": 4.875}}, "partly_crystallised_but_counted_with_the_rest": {"stacks": "0 of 10", "cells_of_the_glass": "0 of 6"}, "definitions": "The barrier for holes is the channel's valence edge less the insulator's, and that for electrons is the insulator's conduction edge less the channel's. By our own rule, the glass's valence edge passes over one filled level for every 20 anions, which in oxides usually puts it 0.2 to 0.7 eV under the highest, and with nitrogen can put it further. Its conduction edge passes over up to as many empty levels that are spread over fewer than ten atoms.", "run_times": ["r²SCAN and HSE06 on the channel's crystal in our DFT code (8 atoms): 49 s on 16 vCPUs (AMD EPYC).", "melt, quench and vibrations of the glass with PET-MAD, 6 runs (130 atoms): 1,594 to 1,760 s each on 4 vCPUs (Intel Xeon).", "r²SCAN relaxation of the glass in our DFT code, 6 runs (130 atoms): 505 to 1,236 s each on 16 vCPUs (AMD EPYC, Intel Xeon).", "levels of the glass in our DFT code, once with HSE06 and twice with dielectric-dependent PBE0, 6 runs (130 atoms): 222 to 370 s each on 16 vCPUs (AMD EPYC, Intel Xeon).", "melt and quench of the insulator on the channel with PET-MAD, 10 runs (260 atoms): 599 to 1,691 s each on 16 vCPUs (AMD EPYC, Intel Xeon).", "r²SCAN relaxation of the stack in our DFT code, 10 runs (260 atoms): 242 to 587 s each on 16 vCPUs (AMD EPYC, Intel Xeon)."]}